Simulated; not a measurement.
{"reaction": "BiPhCl2 → BiCl2 + Ph", "what": "Loss of Ph from dichloro(phenyl)bismuth as a radical, in the gas", "ligands": {"Ph": "phenyl"}, "about": "Each species is calculated as one uncharged molecule in vacuum, in its lowest form found, whatever its form in a real solid, liquid or vapour. Molecules are chosen to fill series, and some have never been made.", "series": ["Loss of Ph from MPhCl2 as a radical, in the gas", "Loss of X from BiCl2X as a radical, in the gas", "Loss of Ph from BiPhZ2 as a radical, in the gas"], "method": {"program": "The DFT code, in Gaussian basis sets, with all electrons and scalar relativity (X2C).", "structures": "Shapes, conformers and spins were searched with the learned potential OrbMol-v2. The lowest few of each spin were then relaxed in PBE0-D3(BJ), which also gave the harmonic vibrations. That used x2c-TZVPPall on C and H, and the energies' basis on other atoms.", "energies": "Single points on those structures, each with a search for lower electronic states, in x2c-TZVPPall (quadruple zeta from K on) with added diffuse functions, and with no counterpoise correction. Open shells are unrestricted, and so is a singlet where that lowers it. Each species has the spin that is lowest in ωB97M-V, which is the main method. ωB97M(2) is a double hybrid.", "CCSD(T)": "On restricted Hartree–Fock orbitals, in x2c-TZVPPall, plus MP2's change on going to x2c-QZVPPall with added diffuse functions. Hf to Hg instead have cc-pwCVTZ-PP and cc-pwCVQZ-PP, with core potentials. The valence is correlated, with any shells just under it, and the rest is frozen. It isn't extrapolated to a complete basis.", "thermal_terms": "An ideal gas at 1 bar, of rigid rotors with PBE0-D3(BJ)'s unscaled harmonic vibrations. The entropy of modes under about 100 cm⁻¹ is damped by Grimme's formula. Only one conformer counts, so entropies and free energies of floppy molecules are rough. All the methods share these terms, and the spin–orbit shift.", "charges_and_bond_orders": "Intrinsic charges and spin populations come from the DFT code's own form of intrinsic atomic orbitals, and bond orders are Wiberg–Mayer indices in similar orbitals.", "spin_orbit_coupling": "Its shift is that of self-consistent two-component PBE0, in a triple-zeta basis with spin–orbit core potentials on heavy atoms. A light degenerate radical has its first-order lowering instead, and a free F, Cl or Br atom has its hydride's shift plus that lowering (an atom's from the DFT code's built-in PBE atom)."}, "check_against_measurements": "This reaction counts as unchecked, as the check had too few cases like it. On 36 measured main-group bond enthalpies (nearly all to H, halogens or alkyls, and none of them to Ga or In), ωB97M-V is off by a mean of 10 kJ/mol (3.1%), and passes the marks that were set beforehand.", "check_of_the_search": "Of 139 random reactions that were searched again, with 2.5 times the effort and other random starts, 0 of 263 species and 2 of 32 saddles came out over 4 kJ/mol lower. The largest fall in a barrier was 41 kJ/mol (13%). The reaction enthalpies moved by a mean of 0.1 kJ/mol (0.04%). That leaves out 1 whose repeat hadn't ended.", "products_less_reactants": {"enthalpy_at_298_K_kJ_per_mol": {"ωB97M-V": 243.7, "PBE0-D3(BJ)": 240.2, "r²SCAN-D4": 224.3, "ωB97M(2)": 254.9, "CCSD(T)": 251.3}, "agreement": "The 5 values agree on its sign. They span 31 kJ/mol, or 13% of ωB97M-V's.", "its_parts_kJ_per_mol": {"ωB97M-V electronic energy": 266.4, "spin–orbit shift": -14.5, "PBE0-D3(BJ) zero-point energy": -7.5, "heating to 298 K": -0.8}, "PBE0-D3(BJ)_entropy_at_298_K_J_per_mol_K": 176, "ωB97M-V_Gibbs_energy_at_1_bar_kJ_per_mol": {"298 K": 191, "500 K": 153, "700 K": 116}, "D3(BJ)_dispersion's_part_of_PBE0's_value_kJ_per_mol": 16.7}, "the_broken_bond_in_PBE0-D3(BJ)": {"ligand": "Ph", "distances_Å": {"Bi–C": 2.223}, "bond_order": 0.9, "relaxed_force_constant_N_per_m": 199, "ligand's_intrinsic_charge_e": -0.2, "ligand's_Bader_charge_e": -0.28, "electronic_energy_to_part_the_unrelaxed_fragments_kJ_per_mol": 270, "their_relaxation_afterwards_kJ_per_mol": {"the rest": -1, "the ligand": -7}}, "ceilings_on_the_rate": {"method": "A rough ceiling, as no path was searched: the equilibrium constant, times the rate at which the two products would rejoin if every collision of hard spheres 5 Å across did so, and at most kT/h. A barrier to rejoining, a change of spin or the need to line up makes the real rate lower, perhaps by powers of ten. It's the forward rate alone, in the high-pressure limit, so a small molecule at a reactor's pressure can be far slower, and a surface far faster. The rates aren't checked against measurements, and an error of 10 kJ/mol changes one 8-fold at 300 °C. The methods share their entropies, whose error can be tenfold too, and isn't in the spread.", "200 °C": {"log10_of_the_rate_per_s": {"ωB97M-V": -7.8, "PBE0-D3(BJ)": -7.4, "r²SCAN-D4": -5.6, "ωB97M(2)": -9.0, "CCSD(T)": -8.6}, "spread_across_methods_in_powers_of_ten": 3.4, "in_ωB97M-V": {"set_by": "the products' parting", "ΔH_kJ_per_mol": 241, "log10_of_the_prefactor_of_exp(−ΔH/RT)_per_s": 18.9}}, "300 °C": {"log10_of_the_rate_per_s": {"ωB97M-V": -3.1, "PBE0-D3(BJ)": -2.8, "r²SCAN-D4": -1.3, "ωB97M(2)": -4.1, "CCSD(T)": -3.8}, "spread_across_methods_in_powers_of_ten": 2.8, "in_ωB97M-V": {"set_by": "the products' parting", "ΔH_kJ_per_mol": 240, "log10_of_the_prefactor_of_exp(−ΔH/RT)_per_s": 18.8}}, "400 °C": {"log10_of_the_rate_per_s": {"ωB97M-V": 0.2, "PBE0-D3(BJ)": 0.5, "r²SCAN-D4": 1.7, "ωB97M(2)": -0.6, "CCSD(T)": -0.4}, "spread_across_methods_in_powers_of_ten": 2.4, "in_ωB97M-V": {"set_by": "the products' parting", "ΔH_kJ_per_mol": 239, "log10_of_the_prefactor_of_exp(−ΔH/RT)_per_s": 18.8}}}, "species": [{"species": "BiPhCl2", "name": "dichloro(phenyl)bismuth", "formula": "C6H5BiCl2", "spin": "singlet", "starts_relaxed": {"by the learned potential": 24, "by DFT, until clearly higher": 2}, "in_PBE0-D3(BJ)": {"bonds_to_the_centre": [{"ligand": "Ph", "count": 1, "distances_Å": {"Bi–C": 2.223}, "bond_order": 0.9, "relaxed_force_constant_N_per_m": 199, "ligand's_intrinsic_charge_e": -0.2}, {"ligand": "Cl", "count": 2, "distances_Å": {"Bi–Cl": 2.444}, "bond_order": 0.82, "relaxed_force_constant_N_per_m": 186, "ligand's_intrinsic_charge_e": -0.41}], "angles_degrees": {"C–Bi–Cl": [94, 95], "Cl–Bi–Cl": [101]}, "centre's_charge_e": {"intrinsic": 1.02, "Bader": 1.38}, "dipole_moment_D": 3.99, "highest_filled_level_eV": -7.68, "orbital_gap_eV": 5.61, "zero_point_energy_kJ_per_mol": 242.7, "entropy_at_298_K_J_per_mol_K": 430, "strongest_harmonic_infrared_bands_[cm⁻¹,km/mol]": [[319, 63], [333, 33], [716, 32], [750, 37], [3214, 20]], "atoms_Å": "Bi 0.000 0.000 0.000; C 1.649 -1.314 2.363; C 1.849 -1.927 3.591; C 0.787 -2.093 4.467; C -0.478 -1.641 4.120; C -0.683 -1.026 2.893; C 0.382 -0.862 2.014; H 2.489 -1.167 1.693; H 2.839 -2.271 3.867; H 0.946 -2.570 5.426; H -1.306 -1.760 4.808; H -1.670 -0.653 2.642; Cl -1.315 1.877 0.850; Cl 2.203 1.038 -0.191"}}, {"species": "BiCl2", "name": "bismuth dichloride", "formula": "BiCl2", "spin": "doublet", "⟨S²⟩_in_ωB97M-V": 0.753, "starts_relaxed": {"by the learned potential": 8, "by DFT, until clearly higher": 3}, "in_PBE0-D3(BJ)": {"bonds_to_the_centre": [{"ligand": "Cl", "count": 2, "distances_Å": {"Bi–Cl": 2.427}, "bond_order": 0.91, "relaxed_force_constant_N_per_m": 201, "ligand's_intrinsic_charge_e": -0.38}], "angles_degrees": {"Cl–Bi–Cl": [99]}, "centre's_charge_e": {"intrinsic": 0.76, "Bader": 1.06}, "centre's_intrinsic_spin_population": 0.92, "dipole_moment_D": 3.56, "highest_filled_level_eV": -6.25, "orbital_gap_eV": 2.89, "zero_point_energy_kJ_per_mol": 4.7, "entropy_at_298_K_J_per_mol_K": 319, "strongest_harmonic_infrared_bands_[cm⁻¹,km/mol]": [[106, 2], [327, 71], [347, 27]], "atoms_Å": "Bi 0.000 0.000 0.000; Cl 1.203 -1.969 0.754; Cl -2.207 -0.580 0.827"}}, {"species": "Ph", "name": "phenyl radical", "formula": "C6H5", "smiles": "[c]1ccccc1", "spin": "doublet", "⟨S²⟩_in_ωB97M-V": 0.759}], "run_times": ["search over shapes, conformers and spins, with the learned potential OrbMol-v2, 3 runs (3 to 14 atoms): 9 to 59 s each on 4 vCPUs (AMD EPYC).", "PBE0-D3(BJ) relaxations and vibrations, in the DFT code (14 atoms): 427 s on 8 vCPUs (AMD EPYC).", "single points in four functionals, with PBE0's charges and bond orders, in the DFT code (14 atoms): 156 s on 8 vCPUs (AMD EPYC).", "PBE0-D3(BJ) relaxations and vibrations, in the DFT code, 2 runs (3 to 11 atoms): 28 to 240 s each on 4 vCPUs (AMD EPYC).", "single points in four functionals, with PBE0's charges and bond orders, in the DFT code, 2 runs (3 to 11 atoms): 41 to 51 s each on 4 vCPUs (AMD EPYC).", "PBE0 single points without and with spin–orbit coupling, in the DFT code (14 atoms): 17 s on 8 vCPUs (AMD EPYC).", "CCSD(T) in a triple-zeta basis, and MP2 in a quadruple-zeta one, in the DFT code (14 atoms): 212 s on 32 vCPUs (AMD EPYC).", "PBE0 single points without and with spin–orbit coupling, in the DFT code, 2 runs (3 to 11 atoms): 17 to 20 s each on 4 vCPUs (AMD EPYC).", "CCSD(T) in a triple-zeta basis, and MP2 in a quadruple-zeta one, in the DFT code (3 atoms): 29 s on 8 vCPUs (AMD EPYC).", "CCSD(T) in a triple-zeta basis, and MP2 in a quadruple-zeta one, in the DFT code (11 atoms): 76 s on 16 vCPUs (AMD EPYC).", "PBE0-D3(BJ) single points of the two unrelaxed fragments, in the DFT code (3 atoms): 12 s on 4 vCPUs (AMD EPYC)."]}